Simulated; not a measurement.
{"formula": "Tl2ReF6", "space_group": "P-3m1", "property": "Bader charges", "method": {"name": "r²SCAN, with Bader's analysis of the density", "program": "our DFT code", "known_error": "In our tests on over 100 crystals, our DFT code's and VASP's mean charges of an element differed by 0.01 e in the median, and by about 0.3 e at most, in perchlorates, where our DFT code's match a calculation with all the electrons."}, "notes": ["A Bader charge is not an oxidation state: in a salt it's usually smaller, and in an alloy it also counts how the atoms share the space.", "Our own script averages the atoms' charges, and gives any maximum of the density on a bond between two like atoms of a non-metal or metalloid to those atoms.", "The values leave out spin–orbit coupling.", "The remaining notes are on the crystal's structure and ground state.", "With spin–orbit coupling a gap in r²SCAN is usually too narrow, so it needn't be nearer the real one than the gap without.", "The magnetic orders were compared without spin–orbit coupling, which is strong on Re, and can change which is lowest.", "r²SCAN can choose the wrong magnetic order, or give one to a crystal that really has none."], "caution": "The crystal's structure or ground state is in some doubt; see the notes after the results.", "values": {"mean_charges_e": {"Tl": 0.92, "Re": 2.51, "F": -0.72}, "mean_basin_volumes_Å3": {"Tl": 26.9, "Re": 11.5, "F": 14.0}}, "structure": {"cell": {"a": 6.037, "c": 4.738}, "sites": [["Tl", "2d", "1/3", "2/3", 0.3005], ["Re", "1a", 0, 0, 0], ["F", "6i", 0.1579, 0.8421, 0.7755]], "relaxed_in": "r²SCAN", "starting_structure": "a calculated one, made by putting other elements into a structure from the Materials Project or the Crystallography Open Database and relaxing it with the learned potential PET-OMat"}, "ground_state": {"method": "r²SCAN", "program": "our DFT code", "energy_above_hull_meV_per_atom": 0, "magnetic_order": "antiferromagnetic"}, "notes_on_the_results": {"notes": ["The remaining notes are on the crystal's structure and ground state.", "Without a U, the gap in r²SCAN of a compound with moments on an open d shell can be several times too narrow."]}, "run_times": {"this_property": ["Our DFT code, r²SCAN single point with Bader charges (18 atoms, 144 k-points, spin-polarised): 30 s on 16 vCPUs (AMD EPYC)."]}}